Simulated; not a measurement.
{"formula": "La2MnRhO6", "space_group": "C2/m", "property": "refractive index and optical absorption", "method": {"name": "r²SCAN+U by independent particles, moved to HSE06's gap, without excitons, local fields, phonons or spin–orbit coupling", "program": "dft", "known_error": "We have no test on magnets, and in our tests on 54 other crystals with direct gaps over 1.2 eV, it missed the refractive index measured below the gap by 3% on average."}, "notes": ["HSE06 can hold up moments and open a false gap in a compound that is really a metal, as many with one d electron or a mixed valence are.", "The onsets share the error of HSE06's gap. In our tests on 44 magnetic insulators of 3d metals, HSE06 missed the measured gap, mostly an edge of absorption, by 0.7 eV on average, and was usually too wide.", "The remaining notes are on the crystal's structure and ground state.", "In our tests on oxides, the gap in r²SCAN with a U missed measured ones by 0.5 eV on average, and was about as often too wide as too narrow.", "r²SCAN+U can choose the wrong magnetic order, or give one to a crystal that really has none."], "caution": "Some of these results are doubtful; see the notes after them.", "values": {"refractive_index_at_long_wavelengths": 2.53, "electronic_permittivity": 6.4, "refractive_index_at_589_nm": 3.11, "refractive_index_at_589_nm_by_polarisation": {"nearly perpendicular to the bc plane": 2.56, "along b": 3.23, "at 8° from c": 3.49}, "birefringence_at_long_wavelengths": 0.246, "birefringence_at_589_nm": 0.929, "abbe_number": null, "onset_of_direct_absorption_at_1_per_μm_eV": 2.04, "onset_above_band_gap_eV": 0.37, "onset_of_direct_absorption_at_10_per_μm_eV": 2.31, "direct_absorption_at_589_nm_per_μm": 5.1, "efficiency_of_an_ideal_solar_cell_0.5_μm_thick_by_direct_absorption_percent": 18.0}, "structure": {"cell": {"a": 9.762, "b": 5.416, "c": 5.552, "beta": 122.83}, "sites": [["La", "4i", 0.2519, 0, 0.761], ["Mn", "2a", 0, 0, 0], ["Rh", "2d", 0, 0.5, 0.5], ["O", "4i", 0.2546, 0, 0.3406], ["O", "8j", 0.053, 0.2471, 0.8118]], "relaxed_in": "r²SCAN+U (U = 1.7 eV on Mn)", "starting_structure": "a calculated one from the Alexandria database"}, "ground_state": {"method": "r²SCAN+U", "program": "dft", "energy_above_hull_meV_per_atom": 20, "magnetic_order": "antiferromagnetic"}, "notes_on_the_results": {"notes": ["Every transition is moved up by 1.25 eV, which makes the least direct gap 1.67 eV, as in HSE06. That is also its band gap.", "The transition across r²SCAN+U's least direct gap is forbidden or nearly so: its Kane energy 2|p|²/m is under 0.01 eV. The first transition at that point whose mean Kane energy is 1 eV or more lies 1.82 eV higher.", "Direct absorption that is under 1 per μm, but can still matter in a thick piece, begins at the least direct gap of 1.67 eV.", "Some polarisation reaches 1 per μm at 2.02 eV, and at 2.36 eV all of them do, a spread of 0.33 eV. The first polarisation lies nearly perpendicular to the ab plane and the last nearly perpendicular to the bc plane, 74° apart.", "Up to 9 eV, the mean ε₂, smoothed by 0.1 eV, has peaks of 4.6 at 2.6 eV, 4.6 at 3.9 eV, 4.5 at 5.7 eV and 5.9 at 7.4 eV.", "Light of 589 nm lies above the direct gap, so the index there is the real part of a complex one, which we haven't tested and which can change fast with the wavelength. The mean index doesn't rise from 656 nm to 486, where it is 2.84 and 2.78, so it has no Abbe number.", "Sunlight (AM1.5G) offers 23.4 mA/cm² above the band gap of 1.67 eV, of which a film 500 nm thick on a mirror, with no reflection at its front, absorbs 14.4. With only the radiative loss of a perfect absorber with that gap, a film's efficiency would be 18.0%. That is as uncertain as the absorption near the edge.", "The shift exceeds the gap that it corrects, so the strength of the absorption near the edge is uncertain. Where that absorption is strong, the index is uncertain too, even at long wavelengths. In a magnet one shift for all transitions is crude, and those within an ion's own shell, which colour many such crystals, are missing. r²SCAN+U misplaces the f levels of La, so the transitions from or to them are unreliable.", "The remaining notes are on the crystal's structure and ground state.", "Another structure of this formula, one from the Materials Project in space group P2_1/c, lies 6 meV per atom below the crystal."]}, "run_times": {"this_property": ["HSE06 single point (20 atoms, 32 k-points, spin-polarised): 26 s on 16 vCPUs (AMD EPYC).", "r²SCAN+U single point with independent-particle optics (20 atoms, 150 k-points, 75-point k-mesh for the optics, 214 bands, k·p interpolation between the k-points, spin-polarised): 1.9 min on 16 vCPUs (AMD EPYC).", "r²SCAN+U single point with independent-particle optics (20 atoms, 150 k-points, 1 k-point for the optics, 92 empty bands, spin-polarised): 59 s on 16 vCPUs (AMD EPYC).", "Together these used 53 vCPU-minutes."]}}